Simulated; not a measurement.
{"formula": "Sr2Cu2ThSe5", "space_group": "C2/m", "property": "electric field gradients and quadrupole couplings", "method": {"name": "r²SCAN+rVV10", "program": "dft", "known_error": "In our tests on 74 crystals, 83 quadrupole couplings of various elements lay typically 10% from the measured ones, and within 25% four times in five, though small ones can be far off."}, "notes": ["The gradients are for atoms at rest. Vzz is the tensor's principal value of largest size. A coupling is the size of eQVzz/h, for the isotope's tabulated quadrupole moment Q (Stone, IAEA, INDC(NDS)-0833, 2021). A site's number counts its element's sites in the structure's order.", "Spin–orbit coupling is left out, which can move the gradients at and beside Th. In our tests it moved some heavy elements' by next to nothing, and Bi's in Bi₂Se₃ by over half.", "We haven't compared a gradient at Th with measurement, so the known error doesn't cover it.", "The remaining notes are on the crystal's structure and ground state.", "r²SCAN+rVV10 puts Cu's and Ag's filled d levels too high, so such a compound's gap is typically 0.6 to 1.1 eV too narrow, and can close."], "caution": "Some of these results are doubtful; see the notes after them.", "structure": {"cell": {"a": 13.58, "b": 4.166, "c": 9.641, "beta": 115.27}, "sites": [["Sr", "4i", 0.1703, 0, 0.687], ["Cu", "4i", 0.444, 0, 0.7086], ["Th", "2a", 0, 0, 0], ["Se", "2d", 0, 0.5, 0.5], ["Se", "4i", 0.159, 0, 0.3173], ["Se", "4i", 0.3769, 0, 0.0724]], "relaxed_in": "r²SCAN+rVV10", "starting_structure": "a calculated one, made by putting other elements into a structure from the Materials Project or the Crystallography Open Database and relaxing it with the learned potential PET-OMat"}, "values": {"sites": {"Sr": {"Vzz_1e21_V_per_m2": 4.2, "asymmetry": 0.29, "isotope": "87Sr", "quadrupole_coupling_size_MHz": 31.0, "highest_NQR_line_MHz": 5.13}, "Cu": {"Vzz_1e21_V_per_m2": 1.09, "asymmetry": 0.0, "Vzz_axis": "at 66° to its shortest bond (to Se)", "isotope": "63Cu", "quadrupole_coupling_size_MHz": 5.81, "highest_NQR_line_MHz": 2.9}, "Th": {"Vzz_1e21_V_per_m2": -13.8, "asymmetry": 0.85, "isotope": "229Th", "quadrupole_coupling_size_MHz": 1036, "highest_NQR_line_MHz": 281}, "Se1": {"Vzz_1e21_V_per_m2": 13.7, "asymmetry": 0.14}, "Se2": {"Vzz_1e21_V_per_m2": 11.6, "asymmetry": 0.91}, "Se3": {"Vzz_1e21_V_per_m2": 9.2, "asymmetry": 0.15}}}, "ground_state": {"method": "r²SCAN+rVV10", "program": "dft", "energy_above_hull_meV_per_atom": 7, "magnetic_order": "none"}, "notes_on_the_results": {"notes": ["By Löwdin's projections, Cu's d orbitals hold 9.78 electrons, and dxy + dx²−y² − (dxz + dyz)/2 − dz² is +0.02, with z along the axis of Vzz. These counts move charge from anions to cations, so they compare only between sites with like neighbours, and to about 0.03 electron. A positive imbalance makes Vzz more positive, but uneven p orbitals, which aren't counted, often outweigh it.", "Where the asymmetry is near 1, Vzz's sign and axis say little."]}, "run_times": {"this_property": ["r²SCAN+rVV10 single point with electric field gradients (10 atoms, 144 k-points): 45 s on 4 vCPUs (Intel Xeon).", "r²SCAN+rVV10 single point (10 atoms, 144 k-points): 46 s on 4 vCPUs (Intel Xeon).", "Together these used 6.1 vCPU-minutes."]}}